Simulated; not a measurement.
{"formula": "SrVF5", "space_group": "P2_1/c", "property": "magnetic ordering temperature, exchange couplings and magnons", "method": {"name": "r²SCAN+U (U = 1 eV on V) fit to collinear orders' energies, with a classical Monte Carlo", "program": "The DFT code and UppASD 6.0.2", "known_error": "On oxides and fluorides with a U it was mostly too low, and came within a quarter of the measured ordering temperature for 7 of 9 in our first test but only 1 of 11 in a second, where it gave 0.1 to 2 times the measured one, and it was far too high for a ferromagnetic iodide."}, "notes": ["These values belong to the calculated collinear order, which may well not be the real one, and another order would have others.", "The couplings are from the energies of collinear orders, with the relaxed crystal held. 12 runs were made, in cells of up to 112 atoms. The k-meshes have 8 to 18 points.", "The model leaves out anisotropy, which can hold a collinear order against a small gain.", "The Curie–Weiss temperature is much rougher than an ordering temperature, and can have the wrong sign where couplings compete.", "A coupling's neighbours are the number of such pairs that an atom of its first site has, on average.", "With the same couplings, quantum spins S would have mean-field and Curie–Weiss temperatures (S + 1)/S times as large as these classical ones.", "With a U the couplings and magnons may still be too strong. Classical spins order too low, which can hide that in the temperature.", "An element's sites are numbered as they come in the structure.", "The remaining notes are on the crystal's structure and ground state.", "In our tests on five chlorides and bromides, the gap in r²SCAN with a U was up to 1.5 eV too narrow. We have tested no fluoride, whose gap may be several eV too narrow.", "r²SCAN+U can choose the wrong magnetic order, or give one to a crystal that really has none."], "caution": "Some of these results are doubtful; see the notes after them.", "values": {"neel_temperature_K": 1.1, "mean_field_temperature_K": 16, "curie_weiss_temperature_K": 11, "model_keeps_the_order": false, "magnon_bandwidth_meV": null, "mean_spins_with_what_they_induce_μB": {"V1": 2.0, "V2": 2.0}, "chief_couplings": [{"pair": "V1–V2", "distance_Å": 3.66, "neighbours": 1, "spins": "parallel", "J_meV": 3.38}, {"pair": "V1–V2", "distance_Å": 3.88, "neighbours": 1, "spins": "opposed", "J_meV": -0.65}, {"pair": "V1–V2", "distance_Å": 4.68, "neighbours": 1, "spins": "opposed", "J_meV": 0.02}, {"pair": "V1–V2", "distance_Å": 5.11, "neighbours": 1, "spins": "parallel", "J_meV": 0.04}, {"pair": "V2–V2", "distance_Å": 4.44, "neighbours": 2, "spins": "opposed", "J_meV": 0.0}, {"pair": "V2–V2", "distance_Å": 5.09, "neighbours": 1, "spins": "opposed", "J_meV": 0.03}, {"pair": "V1–V1", "distance_Å": 5.13, "neighbours": 1, "spins": "opposed", "J_meV": 0.01}]}, "structure": {"cell": {"a": 7.061, "b": 7.251, "c": 14.702, "beta": 94.73}, "sites": [["Sr", "4e", 0.001, 0.1576, 0.138], ["Sr", "4e", 0.3087, 0.1612, 0.4156], ["V", "4e", 0.1897, 0.6846, 0.1256], ["V", "4e", 0.4934, 0.6193, 0.3369], ["F", "4e", -0.0048, 0.0099, 0.6069], ["F", "4e", 0.0284, 0.6876, 0.7059], ["F", "4e", 0.0454, 0.6742, 0.5349], ["F", "4e", 0.3032, 0.5049, 0.4059], ["F", "4e", 0.3021, 0.5538, 0.2305], ["F", "4e", 0.3135, 0.1603, 0.2438], ["F", "4e", 0.3115, 0.1946, 0.0683], ["F", "4e", 0.3477, 0.5782, 0.0417], ["F", "4e", 0.3557, 0.6623, 0.8495], ["F", "4e", 0.4029, 0.6351, 0.6485]], "relaxed_in": "r²SCAN+U (U = 1 eV on V)", "starting_structure": "a measured one from the Crystallography Open Database"}, "ground_state": {"method": "r²SCAN+U", "program": "dft", "energy_above_hull_meV_per_atom": 0, "magnetic_order": "antiferromagnetic", "kind_of_order_is_decided_in_this_method": false}, "notes_on_the_results": {"notes": ["They are fitted to E = −Σ J e·e over pairs of unit vectors, so a positive J favours parallel spins. There are 7 couplings, out to 5.1 Å, which take in those of longer bonds. The fit misses the energies by 0.00 meV per spin, where those energies span 4.0 meV per spin.", "All of one atom's couplings add up to: V1 +4.04, V2 +4.01 meV. In such a sum each counts as positive where it favours this order. In the model, parallel spins lie 0.60 meV per spin above this order, with the structure held.", "Cooled in UppASD, the model ends in another collinear order, under 0.01 meV per spin below this order. That gain is 0.2% of the cooled state's energy. In that state the V1–V1 pairs at 5.13 Å that are opposed in this order have a mean cosine of +1.00.", "In a classical Monte Carlo (UppASD) the cooled state orders at 1.1 K, against 16 K in mean field. That state isn't the collinear order that was calculated, but is nearly level with it and has no net moment either, so its temperatures are taken for the crystal's. In one direction its order has next to no stiffness, since its layers or chains are hardly coupled or since couplings cancel, and a lone layer or chain of such spins never quite orders. So the Monte Carlo's figure is only an estimate: the temperature at which the order spreads across the finite sample that was simulated, or across one of its layers. Whether and where the real crystal orders would depend on its anisotropy and on quantum fluctuations, which are left out.", "The remaining notes are on the crystal's structure and ground state.", "The magnetic order is undecided, since the lowest states are too close to rank with confidence.", "The gap depends on the order: in r²SCAN+U and on the same k-points, another state, with a net moment of 1.0 μB per formula unit, has a gap that is 0.06 eV narrower."]}, "run_times": {"this_property": ["r²SCAN+U single point, 12 runs (spin-polarised): from 34 s (56 atoms, 18 k-points) to 99 s (112 atoms, 8 k-points) on 16 vCPUs (AMD EPYC), summing to 12 min.", "UppASD, classical Heisenberg Monte Carlo temperature scan with the model's ground state and spin waves (8 spins and 24 couplings per cell, supercells of some thousands of spins): 32 s on 16 vCPUs (Intel Xeon).", "Together these used 3.4 vCPU-hours."]}}